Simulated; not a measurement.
{"formula": "In(IO3)3", "space_group": "R-3", "property": "dielectric response", "method": {"name": "r²SCAN perturbation theory for the field, and r²SCAN+rVV10 finite displacements for the vibrations, at 0 K", "program": "dft", "known_error": "In our tests against measurements, in r²SCAN, electronic permittivities of main-group and closed-shell compounds were typically 4% too high (65 crystals), and static ones under 20 were 4% off (85, mostly measured at room temperature)."}, "notes": ["The indices and the reflectance, at normal incidence, hold well below the gap and above the vibrations, and the polarisability is by Clausius and Mossotti's relation. A single permittivity is a mean over directions, and the single index and the reflectance follow from the mean electronic permittivity. The principal indices are listed lowest first, and the birefringence is their spread.", "Tensors have x along a and y in the plane of a and b, and a Born tensor is that of the atom at its site's listed position, with a row for each direction of the field. An element's sites are numbered in the structure's order.", "The listed frequencies are harmonic, at Γ and transverse, with each degenerate set given once. Stability away from Γ wasn't calculated.", "The values leave out spin–orbit coupling.", "The remaining notes are on the crystal's structure and ground state.", "The gap in r²SCAN+rVV10 is typically 20 to 30% too narrow, by our tests."], "values": {"static_permittivity": 11.9, "electronic_permittivity": 3.94, "ionic_permittivity": 7.94, "refractive_index": 1.98, "principal_refractive_indices": [1.903, 2.023, 2.023], "birefringence": 0.121, "reflectance_below_the_gap": 0.109, "electronic_polarisability_Å3_per_formula_unit": 22.6, "static_permittivity_tensor": [[14.6, 0, 0], [0, 14.6, 0], [0, 0, 6.49]], "electronic_permittivity_tensor": [[4.09, 0, 0], [0, 4.09, 0], [0, 0, 3.62]], "born_charges_e": [{"site": "In", "mean": 3.89, "tensor": [[4.59, -0.41, 0], [0.41, 4.59, 0], [0, 0, 2.51]]}, {"site": "I", "mean": 3.9, "tensor": [[4.83, 0.69, -0.5], [0.36, 3.42, 0.8], [-0.97, 0.32, 3.47]]}, {"site": "O1", "mean": -1.85, "tensor": [[-1.67, 0.9, 0.02], [0.62, -2.57, -0.3], [-0.28, 0.35, -1.32]]}, {"site": "O2", "mean": -1.74, "tensor": [[-1.48, -0.55, -0.16], [-0.67, -1.72, -1.1], [-0.2, -0.41, -2.01]]}, {"site": "O3", "mean": -1.61, "tensor": [[-1.76, 0.66, 0.27], [1.12, -2.1, -0.44], [-0.08, -0.16, -0.98]]}], "infrared_active_frequencies_cm-1": [72, 92, 102, 116, 138, 143, 167, 191, 215, 230, 276, 277, 332, 363, 378, 379, 408, 433, 704, 714, 749, 800, 807, 835], "permittivity_that_each_adds": [0.14, 0.13, 2.71, 0.39, 0.07, 1.73, 0.09, 0.35, 0.03, 0.36, 0.0, 0.24, 0.4, 0.1, 0.19, 0.03, 0.11, 0.03, 0.38, 0.16, 0.17, 0.11, 0.02, 0.0], "other_optical_frequencies_cm-1": [64, 74, 84, 97, 118, 133, 133, 147, 165, 176, 240, 241, 262, 282, 318, 370, 383, 394, 420, 423, 701, 714, 736, 764, 803, 841], "highest_polar_longitudinal_frequency_cm-1": 846}, "structure": {"cell": {"a": 9.715, "c": 14.076}, "sites": [["In", "6c", 0, 0, 0.1766], ["I", "18f", 0.0049, 0.2971, 0.5822], ["O", "18f", 0.0311, 0.1862, 0.2728], ["O", "18f", 0.0301, 0.7547, 0.5432], ["O", "18f", 0.0454, 0.201, 0.9086]], "relaxed_in": "r²SCAN+rVV10", "starting_structure": "a measured one from the Crystallography Open Database"}, "ground_state": {"method": "r²SCAN+rVV10", "program": "dft", "energy_above_hull_meV_per_atom": 0, "magnetic_order": "none"}, "notes_on_the_results": {"notes": ["Of the 7.94 that the ions add to the mean permittivity, 2.71 comes from the vibration at 102 cm⁻¹ (kinetic energy 61% I, 27% O and 12% In) and 1.73 from that at 143 cm⁻¹ (38% O, 32% I and 31% In). The lowest vibration that adds 0.1 or more is at 72 cm⁻¹ (56% I, 24% In and 20% O), and adds 0.14. The polar vibrations' mean frequency, weighted by what each adds and taken over inverse squares, is 132 cm⁻¹.", "The lowest optical vibration's kinetic energy is 69% I and 26% O, and the highest one's 92% O.", "The structure's symmetry forbids piezoelectricity."]}, "run_times": {"this_property": ["r²SCAN+rVV10 finite-difference Γ-point phonons with their ground state (26 atoms, 32 k-points): 1.9 min on 16 vCPUs (AMD EPYC).", "r²SCAN DFPT permittivity and Born charges with their ground state (26 atoms, 32 k-points, further k-points of its own for the field's response): 17 s on 16 vCPUs (AMD EPYC).", "Together these used 36 vCPU-minutes."]}}